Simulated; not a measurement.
{"formula": "Ag2NiRhF8", "space_group": "P2/m", "property": "electric field gradients and quadrupole couplings", "method": {"name": "r²SCAN+U (U = 2.4 eV on Ni)", "program": "our DFT code", "known_error": "In our tests on 74 crystals, none a known magnet or with a U, 83 quadrupole couplings lay typically 10% from the measured ones, but small ones can be far off, and in four salts with nearly degenerate d orbitals Fe's Mössbauer splittings were mostly 1.6 to 3 times too large."}, "notes": ["The gradients are for atoms at rest. Vzz is the tensor's principal value of largest size. A coupling is the size of eQVzz/h, for the isotope's tabulated quadrupole moment Q (Stone, IAEA, INDC(NDS)-0833, 2021). A site's number counts its element's sites in the structure's order.", "The gradient at Ni is less sure than the known error says. In our repeats of gradients over 0.3 × 10²¹ V/m² that passed our other checks, our DFT code's and VASP's sizes differed by over a quarter at 17 of 48 sites of Ni and 12 of 44 of Ir, against 4% of all others.", "The gradients are those of the magnetic state, whose order, uneven filling of the orbitals or slight distortion can give a site a gradient or an asymmetry that the structure's symmetry forbids. Where it makes a site's atoms differ, the largest is given. An NQR line leaves out the hyperfine field of that order, which would split it.", "The remaining notes are on the crystal's structure and ground state.", "r²SCAN+U can choose the wrong magnetic order, or give one to a crystal that really has none."], "caution": "Some of these results are doubtful; see the notes after them.", "values": {"sites": {"Ag": {"Vzz_1e21_V_per_m2": -5.65, "asymmetry": 0.98}, "Ni": {"Vzz_1e21_V_per_m2": -6.5, "asymmetry": 0.06, "Vzz_axis": "towards a neighbouring F", "isotope": "61Ni", "quadrupole_coupling_size_MHz": 25.5, "highest_NQR_line_MHz": 12.7}, "Rh": {"Vzz_1e21_V_per_m2": 8.05, "asymmetry": 0.6}, "F1": {"Vzz_1e21_V_per_m2": 11.0, "asymmetry": 0.65}, "F2": {"Vzz_1e21_V_per_m2": 14.3, "asymmetry": 0.82}, "F3": {"Vzz_1e21_V_per_m2": 13.6, "asymmetry": 0.77}}}, "structure": {"cell": {"a": 5.046, "b": 6.337, "c": 5.2, "beta": 93.19}, "sites": [["Ag", "2i", 0, 0.2412, 0], ["Ni", "1g", 0.5, 0, 0.5], ["Rh", "1h", 0.5, 0.5, 0.5], ["F", "2m", 0.2605, 0, 0.1993], ["F", "2n", 0.25, 0.5, 0.1967], ["F", "4o", 0.3049, 0.2586, 0.6419]], "relaxed_in": "r²SCAN+U (U = 2.4 eV on Ni)", "starting_structure": "a calculated one from the Alexandria database"}, "ground_state": {"method": "r²SCAN+U", "program": "our DFT code", "energy_above_hull_meV_per_atom": 40, "magnetic_order": "ferromagnetic", "kind_of_order_is_decided_in_this_method": false}, "notes_on_the_results": {"notes": ["By Löwdin's projections, Ni's d orbitals hold 8.17 electrons, and dxy + dx²−y² − (dxz + dyz)/2 − dz² is −0.03, with z along the axis of Vzz. These counts move charge from anions to cations, so they compare only between sites with like neighbours, and to about 0.03 electron. A positive imbalance makes Vzz more positive, but uneven p orbitals, which aren't counted, often outweigh it.", "At Ag, Rh, F1, F2 and F3, a coarser mesh of k-points may change the gradient by up to a quarter, or by 0.04 × 10²¹ V/m² where it is small.", "Where the asymmetry is near 1, Vzz's sign and axis say little.", "The remaining notes are on the crystal's structure and ground state.", "The magnetic order is undecided, since the lowest states are too close to rank with confidence.", "The electrons with a U may settle in several states, and this is the lowest that a search found in this cell.", "The crystal comes out as a metal with its U, which suits insulators: a U favours moments, and an order of charges or orbitals that would open a gap can be missed."]}, "run_times": {"this_property": ["Our DFT code, r²SCAN+U single point with electric field gradients, 2 runs (12 atoms, spin-polarised): 42 s (550 k-points) and 67 s (1,092 k-points) on 16 vCPUs (AMD EPYC).", "Our DFT code, r²SCAN+U single point (12 atoms, 560 k-points, spin-polarised): 53 s on 16 vCPUs (AMD EPYC).", "Together these used 43 vCPU-minutes."]}}